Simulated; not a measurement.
{"step": "cyclo[C(CC)CCHCHCHCH]* + O* → cyclo[C(CC)CCCHCHCH]* + OH*", "face": "Ru(10-15)", "about": "Part of a network of reactions for the thermal atomic layer deposition of Ru on itself. The slab was cut from the crystal at rev-vdW-DF2's lattice (a = 2.711, c = 4.276 Å), and is 7.2 Å thick, with its lowest 50% of atoms held. It has narrow (0001) terraces, between steps of both close-packed sorts. In rev-vdW-DF2's tests of this slab with Cl, CO and an adatom, a finer k-mesh than the energies' moved an energy of adsorption by up to 0.01 eV (0.6%), a wider cell (where the site was the same) by 0.01 eV (0.6%), and more held layers by 0.13 eV (7.0%), where the percentages are of those energies' mean size.", "method": "Plane-wave PAW DFT in our DFT code. rev-vdW-DF2 made the structures and vibrations, from starts that learned potentials proposed, and r²SCAN+rVV10, optB88-vdW and RPBE are single points on those structures. optB88-vdW is close kin to rev-vdW-DF2, so their agreement shows little, and RPBE has no dispersion, so it binds large fragments too weakly. A star marks what is adsorbed. Each fragment is alone in its cell on a clean face, where a film that grows is crowded and rough. Energies are electronic, with no zero-point energy unless they say so. The slab is Ru80, with its lowest 40 atoms held, in a cell of 1.35 nm² by 25 Å, with a dipole correction. Its k-mesh is 2×2 shifted for structures and 3×3 for energies, which are extrapolated from a Gaussian smearing of 0.2 eV. Each energy had a search for lower electronic states. rev-vdW-DF2's also tested for a magnet, and the other methods have spin only where it found one. Wavenumbers are with the slab held still, so by the reduced mass the stretch of a bond to one of its atoms is too low, by up to about half where that atom is much the lighter. Reactants and products are each at their lowest found, and apart, from runs that aren't among those timed here. Atoms count as bonded within 1.22 times the sum of their covalent radii plus 0.1 Å, and hollows of different stacking aren't told apart.", "search": "The learned potential PET-MAD began 18 scans and 40 guesses with the bonds half made, and refined the lowest, which it also tried at 24 other places. Another learned potential climbed from 32 copies of the lowest tops. DFT tried 3 of the lowest paths, and a lower one may exist. Moves between sites and conformers are taken to be faster than the step. One calculator jumped between all these structures, which is the likely cause of any warning on its trajectory's energy.", "known_errors": ["Against 15 barriers of small molecules on Ru, Rh, Ir and NiAl, derived from measurements (three are those of functionals that match molecular beams, one of them RPBE), the mean absolute error was 0.41 eV (46% of the mean size) in rev-vdW-DF2, 0.50 (55%) in r²SCAN+rVV10, 0.35 (39%) in optB88-vdW and 0.16 (18%) in RPBE. On average rev-vdW-DF2 put the 7 from the gas 0.56 eV (77%) too low, the 5 splittings on the surface 0.29 eV (31%) too low and the 3 recombinations 0.28 eV (22%) too high. In rev-vdW-DF2, 29 differences between them of over 0.2 eV (0.87 on average) were 58% off, and 86% had the right sign. So rev-vdW-DF2 missed our pass mark (0.2 eV and 25%, with differences under 50% off and 85% right in sign). RPBE met it. Trends between faces are barely tested. No measured case had a halogen, a precursor or a large ligand, or was on Mo or a silicide.", "A random 162 steps were searched again on PET-MAD alone, about three times as hard and from another seed. In rev-vdW-DF2 its top was over 0.1 eV lower (about 14% of a typical barrier) in 24, and that much higher in 11. Only 10 of the lower ones were converged saddles that lead to the products, and those were at most 0.5 eV lower.", "As a test of the program alone, VASP made r²SCAN+rVV10 single points on the same structures for 1099 steps of smaller fragments without spin. Its barriers differed from our DFT code's by a mean 0.004 eV (0.6% of their mean size), and by at most 0.03."], "outcome": "The top is a saddle that was converged on DFT's forces, with a negative curvature along its mode. DFT relaxations from its two sides gave the structures before and after it. Those could stop at 0.05 eV/Å, so either may be a shelf and no true minimum.", "top_above_the_reactants_eV": {"rev-vdW-DF2": 1.79, "r²SCAN+rVV10": 1.92, "optB88-vdW": 1.88, "RPBE": 1.94, "range": "0.15 eV, 8% of their mean size (0.13 eV without RPBE)"}, "reaction_energy_eV": {"rev-vdW-DF2": 0.42, "r²SCAN+rVV10": 0.44, "optB88-vdW": 0.45, "RPBE": 0.38, "range": "0.07 eV, 17% of their mean size (0.03 eV without RPBE)", "signs": "agree"}, "rates": {"about": "By transition-state theory, at kT/h over the highest in free energy of the top and the two sides, with no tunnelling, diffusion or count of equivalent paths. Where two fragments meet, a constant is per site, and is to be multiplied by both coverages. The adsorbate's atoms vibrate harmonically on a rigid slab, with imaginary modes and those under 50 cm⁻¹ raised to that, which understates the entropy of what is loosely bound.", "°C": [200, 300, 400], "forward": {"rev-vdW-DF2_zero_point_change_to_the_top_eV": -0.18, "rev-vdW-DF2_prefactor_over_the_top_at_300_°C_per_s": "9.5e+12", "log10_rate_constant_per_s": {"rev-vdW-DF2": [-4.2, -1.1, 1.0], "r²SCAN+rVV10": [-5.6, -2.3, 0.0], "optB88-vdW": [-5.2, -1.9, 0.4], "RPBE": [-5.8, -2.4, -0.1], "range": [1.6, 1.3, 1.1], "range_without_RPBE": [1.4, 1.2, 1.0]}}, "backward": {"rev-vdW-DF2_zero_point_change_to_the_top_eV": -0.15, "rev-vdW-DF2_prefactor_over_the_top_at_300_°C_per_s": "3.5e+12", "log10_rate_constant_per_s": {"rev-vdW-DF2": [-0.5, 1.8, 3.4], "r²SCAN+rVV10": [-1.7, 0.8, 2.6], "optB88-vdW": [-1.2, 1.3, 3.0], "RPBE": [-2.5, 0.1, 2.0], "range": [2.0, 1.7, 1.4], "range_without_RPBE": [1.2, 1.0, 0.8]}}}, "in_rev-vdW-DF2": {"apart": {"cyclo[C(CC)CCHCHCHCH]*": "C to 2 Ru (×3); C to 1 Ru (×5)", "O*": "O to 2 Ru", "cyclo[C(CC)CCCHCHCH]*": "C to 3 Ru; C to 2 Ru (×3); C to 1 Ru (×4)", "OH*": "O to 2 Ru"}, "along_the_path": {"before": {"eV_against_the_top_on_the_structures_mesh": -1.49, "parting_C5–H6_Å": 1.09, "forming_H6–O13_Å": 2.64, "bonded": "C to 2 Ru (×3); C to 1 Ru (×5); O to 3 Ru"}, "top": {"eV_against_the_top_on_the_structures_mesh": 0.0, "parting_C5–H6_Å": 1.52, "forming_H6–O13_Å": 1.3, "bonded": "C to 3 Ru; C to 2 Ru (×3); C to 1 Ru (×4); H to 1 Ru; O to 3 Ru"}, "after": {"eV_against_the_top_on_the_structures_mesh": -1.22, "parting_C5–H6_Å": 3.82, "forming_H6–O13_Å": 0.98, "bonded": "C to 3 Ru; C to 2 Ru (×3); C to 1 Ru (×4); O to 2 Ru"}}, "at_the_top": {"bonds_to_the_slab_Å": {"C1–Ru(s)": [1.98, 2.03, 2.48], "C2–Ru(s)": [2.12, 2.16], "C3–Ru(s)": [2.38], "C4–Ru(s)": [1.97, 2.4], "C5–Ru(s)": [2.25, 2.34], "H6–Ru(s)": [1.96], "C7–Ru(s)": [2.31], "C9–Ru(s)": [2.23], "C11–Ru(s)": [2.23], "O13–Ru(s)": [2.08, 2.14, 2.22]}, "own_bonds_Å": {"C1–C2": 1.41, "C2–C3": 1.46, "C3–C4": 1.45, "C4–C5": 1.42, "C5–C7": 1.47, "C7–C9": 1.44, "C3–C11": 1.46, "C9–C11": 1.46}, "bader_charge_e": -2.09, "bader_charges_e": {"C1": -0.47, "C2": -0.24, "C3": -0.04, "C4": -0.25, "C5": -0.32, "C7": -0.1, "C9": -0.12, "C11": -0.13, "O13": -0.94}, "work_function_eV": {"clean": 4.87, "with_it": 4.63}, "d_band_centre_of_the_bonded_atoms_when_clean_eV": -1.44, "largest_move_of_a_slab_atom_Å": 0.16, "wavenumbers_cm-1": "1678i 128 214 224 248 286 293 316 317 336 402 436 451 462 517 537 597 616 669 736 753 779 851 918 959 983 1034 1107 1133 1196 1248 1290 1300 1345 1347 1389 3003 3007 3056", "structure_Å": "C1 0.00 0.00 0.22; C2 -1.10 0.84 0.51; C3 -0.83 2.21 0.93; C4 -1.76 3.24 0.51; C5 -1.62 4.64 0.72; H6 -2.97 5.11 1.23; C7 -0.39 5.06 1.41; H8 -0.35 6.06 1.87; C9 0.53 4.06 1.88; H10 1.26 4.36 2.65; C11 0.37 2.63 1.64; H12 0.82 1.94 2.36; O13 -4.25 5.31 1.23; Ru(s) -0.67 1.75 -1.40; Ru(s) -0.38 -1.02 -1.49; Ru(s) 1.82 -0.71 -0.09; Ru(s) -2.75 0.18 -0.63; Ru(s) -1.01 4.44 -1.43; Ru(s) -3.18 2.82 -0.79; Ru(s) -3.25 5.59 -0.65; Ru(s) 1.35 4.73 -0.08; Ru(s) 1.67 2.06 -0.08; Ru(s) -5.56 6.64 0.02; Ru(s) -5.31 3.99 0.01"}}, "run_times": ["a search for a fragment's poses with the learned potential PET-MAD (92 atoms): 1,195 s on 16 vCPUs (Intel Xeon).", "a search for a step's saddles with the learned potential PET-MAD (93 atoms): 1,444 s on 16 vCPUs (AMD EPYC).", "rev-vdW-DF2 search for a saddle and its ends in our DFT code, with the learned potential PET-MAD choosing the steps (93 atoms): 2,411 s on 16 vCPUs (Intel Xeon).", "rev-vdW-DF2 relaxation of a slab in our DFT code (80 atoms): 45 s on 16 vCPUs (AMD EPYC).", "rev-vdW-DF2 single point on a slab in our DFT code, with a search for lower electronic states, 3 runs (80 to 93 atoms): 31 to 552 s each on 16 vCPUs (AMD EPYC).", "r²SCAN+rVV10 single point on a slab in our DFT code, with a search for lower electronic states, 2 runs (80 to 93 atoms): 170 to 346 s each on 16 vCPUs (AMD EPYC, Intel Xeon).", "optB88-vdW single point on a slab in our DFT code, with a search for lower electronic states, 2 runs (80 to 93 atoms): 45 to 68 s each on 16 vCPUs (AMD EPYC).", "RPBE single point on a slab in our DFT code, with a search for lower electronic states, 2 runs (80 to 93 atoms): 39 to 49 s each on 16 vCPUs (AMD EPYC).", "searches for saddles and their ends with a learned potential, and not DFT (93 atoms): 26 s on one shared H100.", "rev-vdW-DF2 force constants of an adsorbate by finite differences in our DFT code, 3 runs (93 atoms): 483 to 1,988 s each on 16 vCPUs (AMD EPYC, Intel Xeon)."]}